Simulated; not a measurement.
{"formula": "TeS2O8", "space_group": "C2/m", "property": "large polarons", "method": {"name": "r²SCAN+rVV10, by Fröhlich's model and Feynman's solution of it, from the band masses, the Born charges and the vibrations at Γ, with the response to a field in r²SCAN", "program": "dft", "known_error": "In our tests on six simple semiconductors and halides, the electrons' coupling lay within 20% of the value that follows from measurements in five (listed by Devreese, arXiv:cond-mat/0004497) and was half of it in CuCl (whose measured phonon we took from memory), and holes, edges of d or f bands and compounds of Pb, Bi or Po weren't tested."}, "notes": ["Spin–orbit coupling is left out. Where an edge is made of the levels of Te, other than s levels, it can change that carrier's mass severalfold, and the other values change with the mass.", "Masses are in electron masses, at the polar phonons' energy from each band edge, and α is the Fröhlich coupling. The model leaves out short-range forces, which can trap a carrier whatever its α.", "Here k is in the reciprocal vectors of the cell that is given.", "The remaining notes are on the crystal's structure and ground state.", "The gap in r²SCAN+rVV10 is typically 20 to 30% too narrow, by our tests."], "caution": "Some of these results are doubtful; see the notes after them.", "structure": {"cell": {"a": 9.919, "b": 6.118, "c": 4.952, "beta": 103.39}, "sites": [["Te", "2a", 0, 0, 0], ["S", "4i", 0.2023, 0, 0.6743], ["O", "4i", 0.1683, 0, 0.3615], ["O", "4i", 0.349, 0, 0.7748], ["O", "8j", 0.1292, 0.1923, 0.7712]], "relaxed_in": "r²SCAN+rVV10", "starting_structure": "a calculated one from the Alexandria database"}, "values": {"electron_frohlich_coupling": null, "electron_polaron_binding_meV": null, "electron_polaron_mass_m_e": null, "hole_frohlich_coupling": null, "hole_polaron_binding_meV": null, "hole_polaron_mass_m_e": null, "mean_longitudinal_polar_phonon_meV": null}, "ground_state": {"method": "r²SCAN+rVV10", "program": "dft", "energy_above_hull_meV_per_atom": 100, "magnetic_order": "none"}, "notes_on_the_results": {"notes": ["A vibration at Γ is imaginary, at 134i cm⁻¹, so the crystal would distort. That vibration's kinetic energy is 76% O and 22% Te.", "ε∞ is 3.50. What follows is for the undistorted crystal, and leaves out any vibration that stays imaginary with the long wave's own field. By the others, 1/ε∞ − 1/ε₀, as a mean over directions, is 0.360. The longitudinal polar modes that screen most lie between 3 and 127 meV. One mean stands for them only roughly. Of all this, only ε∞ counts as a value.", "Electrons, at the zone-boundary point k = (0, 0, 0.5): the conductivity mass is 0.98, and α uses ⟨√m⟩² = 1.1. Summed over the polar modes, α is 12.02, and with a mean phonon of 21 meV the length √(ħ/2mω) is 13.2 Å. The polaron is bound by 374 meV, and its mass is 240. By direction and band, the masses run from about 0.67 to 2.5 or more, so one mass stands for them only roughly. The polaron's binding and mass are unsure, since so strongly coupled a carrier may well trap itself and hop, which a large polaron's model doesn't describe. None of these numbers for the electrons counts as a value, since the crystal would distort.", "Holes, at a point near k = (0.67, 0, −0.21): the conductivity mass is 4.0, and α uses ⟨√m⟩² = 4.5. Summed over the polar modes, α is 24.87, and with a mean phonon of 21 meV the length √(ħ/2mω) is 6.4 Å. The polaron is bound by 1420 meV, and its mass is 35000. By direction and band, the masses run from about 2.5 to 12 or more, so one mass stands for them only roughly. The polaron's binding and mass are unsure, since so strongly coupled a carrier may well trap itself and hop, which a large polaron's model doesn't describe. None of these numbers for the holes counts as a value, since the crystal would distort, and since in r²SCAN+rVV10 another valley at a point near k = (0.01, 0.42, −0.5), or a flat stretch of the band, lies within 0.05 eV of their edge, and the model leaves that out."]}, "run_times": {"this_property": ["r²SCAN+rVV10 finite-difference Γ-point phonons with their ground state (11 atoms, 105 k-points): 53 s on 16 vCPUs (AMD EPYC).", "r²SCAN DFPT permittivity and Born charges with their ground state (11 atoms, 105 k-points, further k-points of its own for the field's response): 12 s on 16 vCPUs (AMD EPYC).", "r²SCAN+rVV10 single point with band energies, 2 runs (11 atoms, 64 k-points): 6 s (bands at 105 k-points) and 11 s (bands at 197 k-points) on 16 vCPUs (AMD EPYC).", "r²SCAN+rVV10 single point with band energies, 3 runs (11 atoms, 64 k-points): from 6 s (bands at 1 k-point) to 8 s (bands at 30 k-points) on 4 vCPUs (AMD EPYC), summing to 22 s.", "Together these used 23 vCPU-minutes."]}}